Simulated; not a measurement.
{"formula": "Ti2Fe5SiB2", "space_group": "P4/mbm", "property": "magnetic ground state among collinear orders", "method": {"name": "r²SCAN", "program": "dft", "known_error": "On metals of V to Ni other than oxides and halides in our tests, it told rightly whether a magnet has a net moment or is an antiferromagnet in 82 of 96, made strong magnets' net moments 14% too large on average, and gave moments to 13 of 22 that have no magnetic order. Its competing phases and elements may have used any of our builds. Put on one zero, their energies agreed within 0.13 meV per atom in nine of ten, but about one magnetic run in fifty ended in another state."}, "notes": ["The moments are spins alone, and a site's is that within a sphere whose radius is about 0.4 of its atom's shortest bond.", "A label such as Fe1 counts that element's sites, in the structure's order.", "r²SCAN puts the magnetic metals Cr, Fe and Co too low in energy beside many of their compounds, so one that has been made can seem unstable, most of all where that element is among its competing phases.", "Plain r²SCAN's moments in the antiferromagnetic metals that we tested were about right where the measured ones are large, but 1 to 2 μB too high where those are about 2 μB or less. Plain r²SCAN also gives moments, small or large, to many metals that have no magnetic order."], "caution": "Some of these results are doubtful; see the notes after them.", "structure": {"cell": {"a": 8.449, "c": 2.854}, "sites": [["Ti", "4g", 0.1756, 0.6756, 0], ["Fe", "2c", 0, 0.5, 0.5], ["Fe", "8j", 0.0673, 0.2135, 0.5], ["Si", "2a", 0, 0, 0], ["B", "4g", 0.3771, 0.8771, 0]], "relaxed_in": "r²SCAN", "starting_structure": "a calculated one from the Alexandria database"}, "values": {"magnetic_order": "antiferromagnetic", "kind_of_order_is_decided_in_this_method": true, "net_moment_μB_per_formula_unit": 0.0, "site_moments_μB": {"Fe1": [0.53, -0.53], "Fe2": [0.57, -0.57]}, "list_of_orders": [{"order": "the ground state's order (spins opposed in none of the Fe2–Fe2 pairs at 2.62 Å, all of the Fe1–Fe1 pairs at 2.84 Å and all of the Fe2–Fe2 pairs at 2.84 Å)", "energy_meV_per_magnetic_atom": -7.9}, {"order": "parallel spins (0.2 μB on Ti)", "energy_meV_per_magnetic_atom": 0}, {"order": "spins opposed in all of the Fe2–Fe2 pairs at 2.62 Å and all at 2.84 Å (0.6 μB on only 4/5 of the Fe)", "energy_meV_per_magnetic_atom": 1.9}]}, "ground_state": {"method": "r²SCAN", "program": "dft", "energy_above_hull_meV_per_atom": 154}, "notes_on_the_results": {"notes": ["By their coarse meshes of k-points, the list's energies can be several meV off.", "Spins are parallel out to 2.68 Å, and opposed in all of the Fe1–Fe1 pairs at 2.85 Å and in all of the Fe2–Fe2 pairs at 2.85 Å. The spins form alternating (001) layers, 2.9 Å apart.", "This is the lowest state found from 27 collinear starts. The list's distances and energies, per Fe, are from rougher runs with fewer k-points, on the structure relaxed from parallel spins. With the two compared states relaxed and with the full k-points, this state lies 8.1 meV per Fe below parallel spins. The list leaves out further states, from +16.4 up."]}}